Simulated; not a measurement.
{"formula": "Ca3Zn9Si2", "space_group": "Immm", "property": "plasma frequency and Fermi velocity", "method": {"name": "r²SCAN", "program": "The DFT code and BoltzTraP2 26.3.1", "known_error": "In our tests on 28 metals, its plasma frequencies missed the measured ones by 13% in the median and were mostly too high, most of all in the magnets Fe and FeSn, at 1.7 and 2.6 times the measured."}, "notes": ["BoltzTraP2 interpolated the bands from 2576 irreducible k-points. The sums over the Fermi surface are at 300 K, without spin–orbit coupling. The plasma frequency is Drude's, unscreened. All electrons are taken to have one mean free path λ, which isn't calculated. Correlations that make electrons heavier are left out."], "structure": {"cell": {"a": 4.194, "b": 9.716, "c": 12.325}, "sites": [["Ca", "2a", 0, 0, 0], ["Ca", "4i", 0, 0, 0.3106], ["Zn", "2d", 0.5, 0, 0.5], ["Zn", "8l", 0, 0.28, 0.1327], ["Zn", "8l", 0, 0.3672, 0.3345], ["Si", "4h", 0, 0.216, 0.5]], "relaxed_in": "r²SCAN", "starting_structure": "a calculated one from the Alexandria database"}, "values": {"plasma_frequency_eV": 4.45, "rms_fermi_velocity_1e5_m_per_s": 6.08, "resistivity_times_mean_free_path_1e-16_ohm_m2": 16.1, "lowest_plasma_frequency_eV": 3.73, "highest_plasma_frequency_eV": 5.59, "resistivity_times_mean_free_path_along_best_axis_1e-16_ohm_m2": 10.5, "resistivity_times_mean_free_path_along_worst_axis_1e-16_ohm_m2": 21.8}, "ground_state": {"method": "r²SCAN", "program": "dft", "energy_above_hull_meV_per_atom": 126, "magnetic_order": "none"}, "notes_on_the_results": {"notes": ["The plasma frequency is 5.59 eV along a, 3.79 along b and 3.73 along c, with a root mean square of 4.45. On their own k-mesh, these sums have 0.37 states per eV and atom at the Fermi level.", "The resistivity times λ is 10.5 × 10⁻¹⁶ Ω m² along a, 21.8 along c and 21.8 along b, with a harmonic mean of 16.1."]}, "run_times": {"this_property": ["r²SCAN single point with band energies, 10 runs (14 atoms, 192 k-points): from 13 s (bands at 60 k-points) to 47 s (bands at 1,288 k-points) on 16 vCPUs (AMD EPYC), summing to 4.3 min.", "BoltzTraP2, band interpolation and Boltzmann transport, 5 runs (14 atoms, 7 bands): from 5 s (60 irreducible k-points) to 41 s (2,576 irreducible k-points) on 4 vCPUs (AMD EPYC), summing to 71 s.", "Together these used 74 vCPU-minutes."]}}